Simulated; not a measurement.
{"material": "amorphous Zr₄₇Ti₃₁Hf₁₁Mg₁₁ oxide", "nominal_atomic_percent": {"Hf": 3.81, "Mg": 3.81, "O": 65.4, "Ti": 10.73, "Zr": 16.26}, "how_its_cells_were_made": "The learned potential PET-MAD-S 1.6 cooled 6 melts of about 102 atoms (starting temperature 3500 to 3900 K) at 77 to 240 K/ps, with its pressure corrected to DFT's, to 45% of their starting temperature, and then to 300 K in a few ps. VASP, in r²SCAN+rVV10 without spin, then relaxed each glass's atoms and volume at 0 K. Springs kept the hot anions from pairing. So fast a quench leaves more disorder than a real glass has, and the composition may really crystallise or unmix.", "cell": "Number 1 of 6. One cell's values scatter about the glass's.", "atoms_in_the_cell": {"Hf": 4, "Mg": 4, "O": 66, "Ti": 11, "Zr": 16}, "structure": {"method": "A learned potential's quench, last relaxed in r²SCAN+rVV10 by our DFT code.", "cubic_cell_side_angstrom": 10.667, "positions_angstrom": {"Hf": [[1.17, 7.21, 4.7], [4.38, 4.24, 4.31], [3.04, 2.13, 2.24], [3.04, 0.43, 10.11]], "Mg": [[9.51, 9.22, 2.69], [5.95, 2.03, 1.39], [1.88, 4.16, 6.82], [1.26, 5.99, 10.0]], "O": [[10.53, 4.26, 6.96], [0.35, 7.03, 6.73], [4.66, 0.63, 5.91], [1.97, 2.16, 7.32], [2.78, 6.82, 0.59], [5.38, 5.87, 5.25], [0.49, 7.8, 9.65], [6.01, 2.38, 7.76], [7.9, 5.36, 5.85], [6.45, 7.64, 3.31], [10.37, 9.64, 7.15], [3.12, 7.4, 8.48], [4.52, 5.54, 2.68], [2.57, 0.64, 3.51], [4.35, 0.05, 8.45], [0.01, 8.08, 1.52], [10.35, 0.31, 2.76], [9.12, 2.36, 10.42], [7.78, 6.29, 0.34], [5.29, 6.08, 10.37], [0.9, 2.88, 4.95], [5.71, 8.28, 8.84], [7.4, 5.47, 3.31], [2.6, 3.95, 3.33], [1.56, 10.52, 0.92], [7.25, 0.12, 6.16], [1.69, 10.39, 8.55], [8.74, 6.17, 8.13], [1.71, 0.15, 5.64], [4.16, 3.68, 6.3], [1.56, 1.99, 10.48], [3.72, 3.75, 0.92], [1.48, 6.11, 2.93], [5.4, 8.11, 1.08], [9.67, 10.43, 10.58], [2.43, 8.34, 6.04], [8.14, 2.95, 6.71], [6.79, 0.19, 0.83], [6.35, 3.35, 4.81], [7.84, 7.96, 5.89], [7.28, 1.87, 2.93], [9.44, 3.98, 2.08], [5.64, 5.85, 7.7], [6.89, 3.92, 1.37], [9.21, 3.35, 4.39], [3.36, 9.15, 10.62], [10.32, 8.59, 4.41], [8.32, 8.28, 9.49], [1.45, 4.52, 0.76], [4.69, 2.45, 3.3], [10.41, 5.72, 4.68], [8.2, 8.7, 1.3], [5.16, 10.33, 3.59], [4.18, 1.06, 0.99], [4.93, 8.63, 6.08], [2.67, 5.76, 5.62], [2.49, 8.57, 3.41], [0.94, 2.33, 2.46], [7.53, 4.08, 9.1], [9.97, 1.69, 7.82], [2.17, 4.71, 8.78], [10.03, 0.9, 5.42], [7.87, 10.04, 3.76], [10.06, 5.74, 10.59], [7.34, 0.15, 8.81], [3.78, 2.32, 9.36]], "Ti": [[4.33, 7.64, 10.08], [0.77, 0.68, 7.25], [7.0, 6.67, 4.81], [9.61, 5.8, 6.61], [8.0, 9.93, 10.37], [7.82, 3.63, 3.19], [9.54, 7.49, 0.1], [0.79, 1.1, 4.09], [9.83, 2.73, 6.04], [2.56, 3.52, 10.09], [2.79, 5.3, 1.79]], "Zr": [[6.44, 9.42, 2.28], [3.38, 9.86, 4.85], [1.94, 8.59, 1.46], [6.4, 4.16, 6.75], [7.01, 6.59, 9.06], [6.35, 1.04, 4.53], [8.97, 9.6, 5.59], [4.03, 6.89, 6.68], [6.17, 6.23, 1.71], [1.21, 8.45, 7.93], [5.85, 9.92, 7.47], [8.05, 2.09, 8.56], [10.62, 1.23, 0.91], [4.03, 1.93, 7.4], [0.36, 4.26, 3.38], [8.61, 4.3, 0.21]]}}, "density": {"method": "The volume that VASP's r²SCAN+rVV10 gave after the learned potential's quench.", "known_error": "It was 4% from the measured density (root mean square) in 45 oxide glasses and dense films.", "g_per_cm3": 5.27}, "thermal_conductivity": {"method": "Calculated by the harmonic theory of Allen and Feldman, in r²SCAN+rVV10 without spin, by our plane-wave PAW DFT code. That relaxed the cell's atoms again at its volume, to 0.003 eV/Å, and found its force constants by perturbation theory, at 500 eV and Γ. They were interpolated to 4×4×4 wavevectors, with the long-ranged forces of the Born charges. A mode's diffusivity sums its couplings to the others by the heat flux, and we gave that sum's delta function a Gaussian's standard deviation of 1.2 meV, which is four spacings of the lower half of the modes. The modes have Bose–Einstein statistics, and the structure is frozen at every temperature. Anharmonicity, the long free paths of sound waves, any electrons' heat and a film's interfaces are left out.", "known_error": "It usually reads low, and it failed its check on films. For about 55 bulk oxide glasses at room temperature, it gave a median 0.8 of the measured value, and 0.65 to 1.1 for eight in ten. About a quarter of those were measured as diffusivities, which we multiplied by our own heat capacities. For 19 oxide and nitride films the median was 0.8 too, but that range was 0.5 to 1.6, and it predicted the changes between one laboratory's films no better than assuming none. In–Zn and In–Ga–Zn oxides read 0.45 to 0.75, and no oxide of Hf or Zr could be checked. Other temperatures are nearly unchecked, and the cold values can be much lower still, as Si₃N₄'s was at 100 K.", "at_300_k_w_per_m_k": 1.06, "along_x_y_and_z_at_300_k_w_per_m_k": [1.03, 1.1, 1.06], "by_temperature_w_per_m_k": {"100 K": 0.486, "150 K": 0.708, "200 K": 0.87, "250 K": 0.983, "300 K": 1.06, "400 K": 1.16, "500 K": 1.22, "600 K": 1.25}}, "dielectric_response": {"method": "Perturbation theory in r²SCAN+rVV10 by our DFT code, on a shifted 2×2×2 mesh, with the ions' part from the harmonic modes at Γ. One soft mode can dominate that part in a cell.", "known_error": "These weren't themselves checked against measurements. In 356 oxide cells both constants were a median 2% above those of a method in VASP, whose static constant erred by about 25% against measured oxides. That one was 1.6 to 1.8 times too high for five of nine films with much La or Zr, and only 0.4 to 0.6 of the four highest measured constants, those of Nb₂O₅, SrTa₂O₆, LaLuO₃ and a bismuth borate.", "electronic_dielectric_constant": 4.75, "static_dielectric_constant": 26.7, "mean_born_charges_e": {"Hf": 5.13, "Mg": 2.24, "O": -2.56, "Ti": 4.91, "Zr": 5.33}}, "notes_on_the_results": {"remarks": ["1 of the 6 melts showed Bragg peaks at first, and ended amorphous only when cooled again, faster."]}, "run_times": ["r²SCAN+rVV10 relaxation, perturbation theory with a field and Allen–Feldman sums in our DFT code (101 atoms): 539 s on 16 vCPUs (AMD EPYC)."]}